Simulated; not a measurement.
{"formula": "NbBe3", "space_group": "R-3m", "property": "optical response and colour of a metal", "method": {"name": "r²SCAN", "program": "dft", "known_error": "In our tests on 21 metals, its reflectance near 633 nm missed the measured one by 4 percentage points in the median, but by 19 to 28 in copper, TiN and AuAl₂, and in an earlier test by 38 in VN."}, "notes": ["The spectrum is that of independent particles, without local fields or spin–orbit coupling. The free electrons' damping isn't calculated, but taken as 0.1 eV. The transitions between bands are smeared by 0.1 eV, and their lifetimes, which would smooth peaks and dips, are left out.", "A reflectance is a flat surface's at normal incidence, and the colour is that of its mirror reflection in daylight. They and ε are means over polarisations. The film is free-standing and has that mean ε, and the sunlight is AM1.5G. The sphere is far smaller than the wavelength, and a value for a range is a mean over photon energy. The dip is the lowest clear local minimum from 390 to 750 nm, and its place is only rough.", "The lowest plasmon is taken as the first energy at which ε₁ rises through zero with an ε₂ under 2, or under 5 if that zero is sharp. The strongest peak of energy loss can lie far higher. Over 8 eV ε₁ often grazes zero, so the plasmon can be many eV wide, and another zero could have counted. Its energy hasn't been tested against measurement."], "structure": {"cell": {"a": 4.562, "c": 21.001}, "sites": [["Nb", "3a", 0, 0, 0], ["Nb", "6c", 0, 0, 0.1399], ["Be", "3b", 0, 0, 0.5], ["Be", "6c", 0, 0, 0.3344], ["Be", "18h", 0.1639, 0.8361, 0.252]], "relaxed_in": "r²SCAN", "starting_structure": "a calculated one from the Materials Project"}, "values": {"unscreened_plasma_energy_of_free_electrons_eV": 3.26, "least_unscreened_plasma_energy_over_polarisations_eV": 2.81, "polarisation_of_plasmon_and_onset": "across c", "lowest_plasmon_eV": 20.16, "interband_onset_eV": null, "reflectance_percent": {"450 nm": 53, "550 nm": 52, "633 nm": 52, "650 nm": 53}, "permittivity_at_633_nm": {"ε1": 2.6, "ε2": 20}, "dip_in_reflectance": {"wavelength_nm": 490, "reflectance_percent": 51}, "interband_ε2": {"0.5 eV": 60, "0.75 eV": 54, "1 eV": 38, "1.25 eV": 36, "1.5 eV": 32, "2 eV": 21, "3 eV": 20, "5 eV": 7.5}, "colour_CIELAB": {"L*": 77, "a*": 1, "b*": 0, "C*": 1}, "sunlight_absorbed_by_an_opaque_piece_percent": 42, "daylight_through_a_10_nm_film_percent": 22, "width_of_hyperbolic_range_eV": 0.0, "absorption_of_a_small_sphere_in_water_um2_per_um3": {"400 to 700 nm": 12, "700 to 1350 nm": 4.4}, "mean_interband_ε2_from_800_to_2500_nm": 43}, "ground_state": {"method": "r²SCAN", "program": "dft", "energy_above_hull_meV_per_atom": 0, "magnetic_order": "none"}, "notes_on_the_results": {"notes": ["The free electrons' plasma energy is 3.26 eV (3.5 across c and 2.8 along c). The plasmon is given for light polarised across c, where the crystal conducts best. That polarisation's ε₁ first rises through zero at 1.03 eV, but with an ε₂ of 38 that is too damped to count as a plasmon. The lowest zero that is sharp, or has little loss, is the plasmon at 20.16 eV.", "For light polarised across c, the ε₂ of the transitions between bands is already over 1 at 0.3 eV, the lowest energy that is looked at, so no onset is given. A clear window, in which it stays under 1 just above the plasmon, is looked for only where the plasmon lies under 5 eV.", "At 633 nm, by axis, ε is 4.0 + 19i across c and −0.20 + 23i along c. Depending on the polarisation, it reflects 50% across c and 56% along c, a contrast of 6 points.", "The absorption of a small sphere of it in water has no strong, clear peak between 0.5 and 5 eV, but rises to 67 μm² per μm³ by 5 eV. The sphere's plasmon needs ε₁ near −3.5 and a small ε₂.", "From 0.33 eV to 1.02 eV, ε₁ is negative for one polarisation and positive for another, and that is the widest of several such stretches. But to count as hyperbolic it has to be larger in size than ε₂ in both, and no such range is 0.05 eV wide. Within that stretch it comes nearest at 0.40 eV, where ε is −18 + 82i across c and 15 + 64i along c."]}, "run_times": {"this_property": ["r²SCAN single point with independent-particle optics (12 atoms, 500 k-points, 58 empty bands): 17 min on 4 vCPUs (AMD EPYC)."]}}